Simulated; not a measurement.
{"formula": "Sn3SbTe4", "space_group": "I4/mmm", "property": "Mössbauer parameters", "of": {"nucleus": "119Sn"}, "method": {"name": "r²SCAN+rVV10", "program": "dft", "known_error": "In our tests its isomer shifts missed 27 measured ones by 0.12 mm/s on average, and its splittings were typically a quarter off, and too large for tin(II)."}, "notes": ["The parameters are for atoms at rest. Velocities are for the γ ray of 23.87 keV. The splitting has the sign of eQVzz, for the excited level's tabulated quadrupole moment Q of −132 mb (Stone, IAEA, INDC(NDS)-0833, 2021). A site's number counts its element's sites in the structure's order.", "The isomer shift is against CaSnO₃ or SnO₂, from the density at the nucleus by a straight line that is fitted to the measured shifts of 27 sites. How well it ranks similar crystals hasn't been tested.", "Spin–orbit coupling is left out, which can move the gradients at and beside Sn, Sb and Te. In our tests it moved some heavy elements' by next to nothing, and Bi's in Bi₂Se₃ by over half."], "caution": "Some of these results are doubtful; see the notes after them.", "structure": {"cell": {"a": 6.331, "c": 12.552}, "sites": [["Sn", "2a", 0, 0, 0], ["Sn", "4d", 0, 0.5, 0.25], ["Sb", "2b", 0, 0, 0.5], ["Te", "4c", 0, 0.5, 0], ["Te", "4e", 0, 0, 0.2517]], "relaxed_in": "r²SCAN+rVV10", "starting_structure": "a calculated one from the Alexandria database"}, "values": {"sites": {"Sn1": {"isomer_shift_mm_per_s": 3.39, "quadrupole_splitting_mm_per_s": null}, "Sn2": {"isomer_shift_mm_per_s": 3.45, "quadrupole_splitting_mm_per_s": null}}, "mean_isomer_shift_mm_per_s": 3.43}, "ground_state": {"method": "r²SCAN+rVV10", "program": "dft", "energy_above_hull_meV_per_atom": 56, "magnetic_order": "none"}, "notes_on_the_results": {"notes": ["At Sn1 the quadrupole splitting comes out as 0.31 mm/s in size. That isn't given as a value, since a coarser mesh of k-points changes it by 0.18 mm/s.", "At Sn2 the calculation gives a quadrupole splitting of +0.01 mm/s, from Vzz = −0.061 along c (towards a neighbouring Te) and η = 0 (a coarser mesh of k-points changes it by 0.05 mm/s), with Vzz in 10²¹ V/m². The mesh changes the quadrupole splitting by more than its size, so it isn't given as a value.", "By Löwdin's projections, Sn2's valence shell holds 1.87 s and 1.99 p electrons, of which the p orbital along the axis of Vzz holds 0.66 electrons, and the two across it 0.67 each on average. These counts move charge from anions to cations, so they compare only between sites with like neighbours, and to about 0.03 electron. In our tests an imbalance of under 0.2 electron followed the gradient poorly. In a few test crystals an s electron was worth about +3.6 mm/s of shift, and a p electron −0.4."]}, "run_times": {"this_property": ["r²SCAN+rVV10 single point with electric field gradients, 2 runs (8 atoms): 10 s (800 k-points) and 16 s (1,600 k-points) on 16 vCPUs (AMD EPYC).", "r²SCAN+rVV10 single point (8 atoms, 392 k-points): 34 s on 4 vCPUs (AMD EPYC).", "Together these used 9.2 vCPU-minutes."]}}